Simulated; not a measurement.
{"formula": "CaIn2Se4", "space_group": "Cccm", "property": "large polarons", "method": {"name": "r²SCAN+rVV10, by Fröhlich's model and Feynman's solution of it, from the band masses, the Born charges and the vibrations at Γ, with the response to a field in r²SCAN", "program": "dft", "known_error": "In our tests on six simple semiconductors and halides, the electrons' coupling lay within 20% of the value that follows from measurements in five (listed by Devreese, arXiv:cond-mat/0004497) and was half of it in CuCl (whose measured phonon we took from memory), and holes, edges of d or f bands and compounds of Pb, Bi or Po weren't tested."}, "notes": ["Spin–orbit coupling is left out. Where an edge is made of the levels of In or Se, other than s levels, it can change that carrier's mass severalfold, and the other values change with the mass.", "Masses are in electron masses, at the polar phonons' energy from each band edge, and α is the Fröhlich coupling. The model leaves out short-range forces, which can trap a carrier whatever its α.", "Here k is in the reciprocal vectors of the cell that is given.", "The remaining notes are on the crystal's structure and ground state.", "The gap in r²SCAN+rVV10 is typically 20 to 30% too narrow, by our tests."], "values": {"electron_frohlich_coupling": 1.39, "electron_polaron_binding_meV": 35, "electron_polaron_mass_m_e": 0.57, "hole_frohlich_coupling": 1.42, "hole_polaron_binding_meV": 35, "hole_polaron_mass_m_e": 0.78, "mean_longitudinal_polar_phonon_meV": 24}, "structure": {"cell": {"a": 6.756, "b": 10.603, "c": 10.683}, "sites": [["Ca", "4a", 0, 0, 0.25], ["In", "8l", 0.0039, 0.2774, 0], ["Se", "8k", 0.25, 0.25, 0.1859], ["Se", "8l", 0.2147, 0.9333, 0]], "relaxed_in": "r²SCAN+rVV10", "starting_structure": "a calculated one, made by putting other elements into a structure from the Materials Project or the Crystallography Open Database and relaxing it with the learned potential PET-OMat"}, "ground_state": {"method": "r²SCAN+rVV10", "program": "dft", "energy_above_hull_meV_per_atom": 24, "magnetic_order": "none"}, "notes_on_the_results": {"notes": ["ε∞ is 6.75 and ε₀ is 13.7, and 1/ε∞ − 1/ε₀, as a mean over directions, is 0.0759. The longitudinal polar modes that screen most lie between 17 and 30 meV.", "Electrons, at a point near k = (0.5, 0, 0): the conductivity mass is 0.41, and α uses ⟨√m⟩² = 0.55. Summed over the polar modes, α is 1.39, and with a mean phonon of 24 meV the length √(ħ/2mω) is 16.9 Å. The polaron is bound by 34.7 meV, and its mass is 0.57. With the band's anisotropy, the coupling is taken to add to the polaron's mass as α = 1.79 would in a round band. By direction and band, the masses run from about 0.18 to 2.4 or more, so one mass stands for them only roughly. Another valley at Γ, 0.06 eV further from the gap, is left out.", "Holes, at a point near k = (0, 0, 0.37): the conductivity mass is 0.58, and α uses ⟨√m⟩² = 0.63. Summed over the polar modes, α is 1.42, and with a mean phonon of 24 meV the length √(ħ/2mω) is 15.8 Å. The polaron is bound by 35.2 meV, and its mass is 0.78. With the band's anisotropy, the coupling is taken to add to the polaron's mass as α = 1.62 would in a round band. By direction and band, the masses run from about 0.33 to 1.0 or more, so one mass stands for them only roughly. Another valley at a point near k = (0, 0.4, 0), 0.06 eV further from the gap, is left out."]}, "run_times": {"this_property": ["r²SCAN+rVV10 finite-difference Γ-point phonons with their ground state (14 atoms, 48 k-points): 92 s on 16 vCPUs (AMD EPYC).", "r²SCAN DFPT permittivity and Born charges with their ground state (14 atoms, 48 k-points, further k-points of its own for the field's response): 34 s on 16 vCPUs (AMD EPYC).", "r²SCAN+rVV10 single point with band energies, 2 runs (14 atoms, 32 k-points): 17 s (bands at 98 k-points) and 19 s (bands at 105 k-points) on 16 vCPUs (AMD EPYC).", "r²SCAN+rVV10 single point with band energies, 6 runs (14 atoms, 32 k-points): from 14 s (bands at 4 k-points) to 21 s (bands at 10 k-points) on 4 vCPUs (AMD EPYC), summing to 1.8 min.", "Together these used 50 vCPU-minutes."]}}